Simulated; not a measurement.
{"formula": "Sc2NbZn", "space_group": "P4/mmm", "property": "orbital make-up of the electronic states", "method": {"name": "r²SCAN, with Löwdin's projections of the states", "program": "our DFT code", "known_error": "In our tests on 61 crystals, our DFT code and VASP agreed within 0.05 eV on a centre and 1 point on a share nine times in ten, but another choice of orbitals often changes a share by 10 to 60% of itself, and typically moves a centre by 0.1 eV, or by 0.3 for an early metal's d and 0.7 for a metal's p."}, "notes": ["Our DFT code projects the states on free atoms' orbitals, made orthogonal by Löwdin's method, and our own script averages over energy, so counts and shares are approximate.", "A shell's centre is the mean energy of the middle 80% of its filled states, over all its element's atoms, and its marks are the means around their 10% and 90% points. Its count includes its share of the bonds, so a formally empty shell has one too.", "In our tests against measurement (in arXiv:1505.05245 and arXiv:2007.11150), r²SCAN put the d states of Zn and Cd 1.6 to 3.2 eV too high.", "Energies are from the Fermi level, and states are counted down to −17 eV. A shell may have gaps between its marks, so its centre is a mean and needn't be a level. Weight in a distant band can pull a mark far out, and the centre too.", "Densities of states are of both spins, and are converged to about 5%, except beside narrow peaks and in dips. Those at the Fermi level are averaged over about 0.1 eV, so beside a steep edge they take in its tail.", "The rest of the states lies in shells that aren't named, such as most elements' outer s, or in no orbital, as between the atoms. Most metals' empty p shells aren't projected on, so their neighbours' counts and shares take in part of that weight.", "The d shell of Sc is wide enough to take in part of the neighbours' states, so its weight in the filled states and at the Fermi level can be too high."], "structure": {"cell": {"a": 3.12, "c": 8.018}, "sites": [["Sc", "2g", 0, 0, 0.2664], ["Nb", "1c", 0.5, 0.5, 0], ["Zn", "1d", 0.5, 0.5, 0.5]], "relaxed_in": "r²SCAN", "starting_structure": "a calculated one from the Alexandria database"}, "values": {"filled_shells": {"Sc 3d": {"electrons_per_atom": 2.0, "centre_eV": -1.45, "lower_mark_eV": -3.6, "upper_mark_eV": -0.3}, "Nb 4d": {"electrons_per_atom": 4.4, "centre_eV": -1.44, "lower_mark_eV": -2.5, "upper_mark_eV": -0.4}, "Zn 3d": {"electrons_per_atom": 9.9, "centre_eV": -7.35, "lower_mark_eV": -7.5, "upper_mark_eV": -7.2}}, "states_at_the_fermi_level_per_eV_per_atom": 0.79, "mean_states_per_eV_per_atom_in_ranges_from_the_fermi_level": {"−1.5 to 0 eV": 0.95, "−0.3 to 0 eV": 0.78, "0 to 0.3 eV": 0.84, "0 to 1.5 eV": 1.08}, "shares_at_the_fermi_level_percent": {"Sc 3d": 47, "Nb 4d": 31, "the rest": 22}, "states_at_the_fermi_level_per_eV_per_atom_of_its_element": {"Sc 3d": 0.74, "Nb 4d": 0.96, "Zn 3d": 0.01}}, "ground_state": {"method": "r²SCAN", "program": "our DFT code", "energy_above_hull_meV_per_atom": 119, "magnetic_order": "none"}, "notes_on_the_results": {"notes": ["Within 1.5 eV of the Fermi level the density of states, per eV and atom and averaged over about 0.1 eV, is highest (1.45) at +1.30 eV. Within 1.5 eV of the Fermi level it is lowest (0.76) at −0.15 eV."]}, "run_times": {"this_property": ["Our DFT code, r²SCAN single point with density of states (4 atoms, 605 k-points, 3,528-point k-mesh for the density of states): 30 s on 4 vCPUs (Intel Xeon)."]}}